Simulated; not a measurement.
{"formula": "MgCdGe2As4", "space_group": "I-4", "property": "point defect", "of": {"defect": "Mg on Cd's site"}, "method": {"name": "r²SCAN+rVV10 supercell at one k-point, searched from several starting structures in PBEsol, corrected for its size, and set against HSE06's band edges", "program": "VASP 6.6.1, with our DFT code for the band edges and the permittivity, and pydefect 0.10.1 for the correction", "known_error": "This sort of defect wasn't checked systematically, but donors' levels deeper than 0.1 eV were 0.4 eV from measured ones on average, and anion vacancies' 0.6 eV; formation energies were 0.5 eV off for Schottky and Frenkel pairs, nearly all in halides, and a like calculation of neutral oxygen vacancies was 0.8 eV off."}, "notes": ["Charges from +2 to −2 were calculated, in a supercell of 48 atoms whose images lie 10.9 Å apart. There, at one mean-value k-point, away from Γ, VASP relaxed 18 defect structures with PBEsol, and then, with r²SCAN+rVV10, the best at each charge that the defect held. A relaxation stops, often at its first step in the second functional, once it is predicted to gain under 4 meV more in the first or 8 meV in the second, and that gain is counted. One that runs out of steps may have up to 50 meV left. The size correction (after Kumagai and Oba) uses a static permittivity of 13.7 to 13.9 by axis."], "caution": "Some of these results are doubtful; see the notes after them.", "structure": {"cell": {"a": 5.949, "c": 11.142}, "sites": [["Mg", "2a", 0, 0, 0], ["Cd", "2c", 0, 0.5, 0.25], ["Ge", "2b", 0, 0, 0.5], ["Ge", "2d", 0, 0.5, 0.75], ["As", "8g", 0.2232, 0.2532, 0.6232]], "relaxed_in": "r²SCAN+rVV10", "starting_structure": "a calculated one from the Open Quantum Materials Database"}, "values": {"host_band_gap_eV": 1.11, "stable_charges": [0], "transition_levels": [], "formation_energy_with_fermi_level_at_valence_band_top_eV": {"0": 0.03, "-1": 2.05}, "formation_energy_with_fermi_level_in_mid_gap_eV": 0.03, "growth_for_these_energies": {"favours_the_defect": "most", "chemical_potentials_from_elements_at_0_K_eV": {"Mg": -1.26, "Cd": -0.35}, "in_equilibrium_with": ["the phases into which the crystal would decompose, in its place", "solid GeAs₂ from the Materials Project", "solid GeAs from the Materials Project", "solid Mg₃As₂ from the Materials Project", "solid CdGeAs₂ from the Materials Project"]}}, "ground_state": {"method": "r²SCAN+rVV10", "program": "our DFT code", "energy_above_hull_meV_per_atom": 6, "magnetic_order": "none"}, "notes_on_the_results": {"notes": ["Aligned by the mean electrostatic potential, HSE06's valence-band top lies 0.16 eV below r²SCAN+rVV10's, and its conduction-band bottom 0.18 eV above r²SCAN+rVV10's, whose gap is 0.78 eV with the supercell's settings. Unless it is said below, a deep level stays put while those edges move, so its depth changes by that edge's shift.", "The defect is neutral at every Fermi level, with no level in the gap.", "At a charge of 0, it has 4 As at 2.62 Å, where Cd had 4 As at 2.64 Å.", "These energies put the crystal 6 meV per atom above its competing phases of other formulas, which is within the functional's error, so it is taken as level with them, which narrows the chemical potentials' range or fixes them.", "With the Fermi level at the valence-band top, the formation energy is 1.61 eV at a charge of +2 and 3.65 eV at −2. By these runs those charges are never stable, and in a larger cell the defect may not keep them.", "At a charge of −1, where it isn't stable, the last carriers may be the band's own, which only so small a cell holds near the defect. An electron that might trap itself beside it wasn't sought. Only the nearest neighbours are listed, so longer bonds may be left out.", "The remaining notes are on the crystal's structure and ground state.", "At its size, the gap in r²SCAN+rVV10 is typically 20 to 40% too narrow, by our tests, and can be under half the real one."]}, "run_times": {"this_property": ["Our DFT code, r²SCAN single point, 2 runs (8 atoms): 10 s (4×4×4 k-mesh) and 13 s (200 k-points) on 4 vCPUs.", "Our DFT code, r²SCAN single point with band energies, 3 runs (8 atoms): from 9 s (128 k-points, bands at 3 k-points) to 23 s (128 k-points, bands at 97 k-points) on 4 vCPUs, summing to 45 s.", "Our DFT code, HSE06 single point with band energies (8 atoms, 75 k-points, bands at 2 k-points): 60 s on 16 vCPUs (AMD EPYC).", "Our DFT code, r²SCAN DFPT Γ-point phonons, permittivity and Born charges with their ground state (8 atoms, 200 k-points, further k-points of its own for the field's response): 2.7 min on 16 vCPUs (AMD EPYC).", "pydefect, finite-size charge corrections, 17 runs: 2 to 3 s each on 4 vCPUs, summing to 45 s.", "Its runs, timed or not, include those on the perfect crystal, and any on an element, but not those behind its hull of competing phases."]}}